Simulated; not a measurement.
{"material": "amorphous ZrO₂", "defect": "interstitial Mg", "method": "These results are calculated by density functional theory, in the hybrid HSE06 unless a key names another functional. The film is modelled by 6 periodic cells, with no surface, which were chosen from 12 for a low energy and a wide gap. First the learned potential PET-MAD-S 1.6 quenched them from the melt at about 70 K/ps, with springs to keep hot anions from pairing. r²SCAN then aged each by keeping whichever of over 100 local disturbances lowered it, and r²SCAN+rVV10 relaxed it to zero stress. Plain r²SCAN then relaxed its atoms once more. Each site is a random hollow of a cell. The film only relaxes about the defect, and isn't melted or annealed with it, so an impurity that was there during growth may be bonded otherwise. The search can move the defect by a bond or more, and to another place at each charge. Our plane-wave PAW DFT code relaxed each charge at fixed volume and spin, first in r²SCAN (500 eV) from distorted starts and from the neighbouring charges' structures, and then in HSE06 (450 eV) from the best of those, at Γ. Spin–orbit coupling and zero-point motion are left out. Charged cells have Kumagai and Oba's correction, and vertical levels that of Gake et al., both in our own code, with the film's dielectric constants from perturbation theory in r²SCAN, at Γ in one to three of its cells.", "known_error": "In our tests, mostly on vacancies, H and main-group guests in oxides and nitrides, a site's thermodynamic level in HSE06 moved by 0.05 eV in VASP at the same structures (root mean square), by 0.2 in a cell four times as large, and by 0.2 with 60% more starts, which moved a mean of six sites by 0.1. Most hardly moved, and a few by 1 eV or more. Those starts moved HSE06's vertical levels by 0.4 eV, and formation energies in both HSE06 and r²SCAN by 0.2, apart from two sites in Si₃N₄. Where we compared them, HSE06's gaps of such cells lay from about 1.5 eV under measured ones (SiO₂ and AlN) to about 1 over (Nb₂O₅), so whether a level near an edge is in a real film's gap isn't settled.", "check_against_measurements": "In HSE06, eleven vertical levels in amorphous oxides were 0.9 eV from measured absorption, photoemission and detrapping energies (root mean square), which misses our bar of 0.6, though an absorption also has the attraction that these leave out. The error in a change was 1.2 eV, against 2.1 for predicting none. HSE06's thermodynamic levels in two silicate glasses failed against redox potentials in melts: under 80% of pairs were in order, and changes were worse than predicting none. A melt compensates each charge and these cells don't, and the errors follow the defect's charge, by about 1 eV for each unit.", "definitions": "A level is the Fermi level at which two relaxed charges are equal in energy, whatever barrier lies between them. A vertical level keeps the atoms of its first charge, and has no attraction between electron and hole. Each method's edges are its own highest filled and lowest empty levels of the same cell with nothing added. They can be tail states, and they and the film's own traps can lie on the miscoordinated atoms that a fast quench leaves. U is the level at which a charge gains an electron less that at which it loses one. It is given only at sites where every carrier is on or beside the defect, and the spin on the Mg changes in both steps with no bond between anions made or broken, so its mean needn't be the difference of the mean levels. A carrier counts as spread if under about half of it lies in a sphere of 15 atoms' volume. So small a cell can't hold a shallow, hydrogen-like state. A state with no unpaired electron is spin-restricted. Each method has its own state of each charge, which is the lowest that it found, except that one with a spread carrier has to be 0.7 eV lower to count, and one with a carrier trapped elsewhere 0.5 eV. Charges that weren't tried can be lower, as the film itself can trap further carriers. A bond is any contact within 0.45 Å of the covalent radii's sum that no third atom bridges at over 80°. Formation energies have the Fermi level at the method's own valence edge, and exchange atoms with hcp Mg. They leave out what the glass itself gained, where undoing the defect shows a gain. If the Mg held all the change, its formal valence would be the charge. An atom's spin or share is that in its Voronoi cell.", "charges_tried": ["+2", "+1", "0"], "site": "6 of 6", "place_angstrom": [6.77, 5.16, 7.81], "the_host_cells_atoms_by_number_of_bonds_in_r2scan": {"O": {"2": 3, "3": 46, "4": 23}, "Zr": {"5": 1, "6": 15, "7": 19, "8": 1}}, "structure_before_relaxing_made_from_the_r2scan_host": {"lattice_angstrom": [[10.994, 0.081, 0.074], [0.081, 10.905, 0.126], [0.074, 0.126, 11.398]], "positions_angstrom": {"O1": [4.86, 6.27, 2.72], "O2": [1.33, 9.78, 9.16], "O3": [1.56, 4.63, 2.19], "O4": [8.63, 9.08, 5.44], "O5": [1.15, 8.59, 0.86], "O6": [3.17, 3.55, 7.18], "O7": [1.29, 1.63, 1.76], "O8": [3.25, 0.79, 4.55], "O9": [8.78, 1.88, 11.35], "O10": [1.94, 6.89, 8.3], "O11": [4.23, 0.2, 7.14], "O12": [4.74, 4.0, 4.58], "O13": [1.36, 8.25, 5.72], "O14": [10.68, 7.02, 3.38], "O15": [9.12, 9.49, 0.29], "O16": [6.85, 5.17, 5.95], "O17": [9.93, 2.84, 2.06], "O18": [4.96, 5.86, 8.53], "O19": [7.55, 9.6, 9.31], "O20": [2.74, 5.62, 5.71], "O21": [7.05, 10.8, 6.62], "O22": [7.15, 7.21, 10.56], "O23": [6.08, 8.7, 4.34], "O24": [2.41, 1.27, 8.63], "O25": [8.53, 10.79, 3.04], "O26": [8.61, 3.41, 7.22], "O27": [5.68, 0.13, 3.44], "O28": [7.58, 5.42, 1.07], "O29": [0.25, 1.06, 4.26], "O30": [7.29, 3.99, 10.38], "O31": [9.87, 10.48, 9.27], "O32": [3.7, 9.11, 5.3], "O33": [3.99, 8.4, 8.26], "O34": [10.1, 6.32, 1.08], "O35": [4.88, 6.81, 5.82], "O36": [9.74, 4.17, 11.08], "O37": [2.22, 6.03, 0.09], "O38": [5.79, 3.35, 7.77], "O39": [5.4, 1.76, 5.48], "O40": [8.26, 4.4, 3.23], "O41": [3.13, 10.69, 11.05], "O42": [10.56, 3.95, 4.82], "O43": [4.65, 7.76, 10.76], "O44": [3.84, 3.52, 2.21], "O45": [0.65, 4.57, 8.17], "O46": [1.56, 3.14, 10.99], "O47": [7.77, 1.54, 8.84], "O48": [0.28, 0.12, 0.01], "O49": [0.97, 2.34, 6.91], "O50": [8.19, 2.13, 5.07], "O51": [9.76, 0.25, 6.69], "O52": [10.43, 7.45, 10.1], "O53": [6.68, 10.76, 0.66], "O54": [9.17, 5.47, 8.89], "O55": [4.88, 5.27, 11.4], "O56": [10.93, 6.08, 6.26], "O57": [7.51, 7.74, 2.2], "O58": [3.2, 4.48, 9.71], "O59": [2.13, 3.36, 4.54], "O60": [9.99, 8.19, 7.39], "O61": [2.49, 6.91, 3.2], "O62": [8.65, 6.5, 4.8], "O63": [4.62, 2.54, 10.69], "O64": [10.85, 9.64, 4.29], "O65": [10.77, 2.22, 9.39], "O66": [2.59, 9.57, 2.97], "O67": [6.43, 2.47, 2.07], "O68": [5.2, 10.3, 9.78], "O69": [3.85, 0.82, 1.68], "O70": [1.78, 10.8, 6.7], "O71": [5.13, 8.7, 1.71], "O72": [6.96, 8.06, 7.41], "Zr73": [1.81, 3.17, 8.94], "Zr74": [4.86, 4.76, 6.45], "Zr75": [8.81, 6.31, 2.68], "Zr76": [0.59, 2.77, 3.28], "Zr77": [10.78, 2.15, 0.3], "Zr78": [8.27, 11.0, 10.63], "Zr79": [2.06, 10.68, 1.35], "Zr80": [8.59, 9.63, 7.56], "Zr81": [4.85, 0.69, 11.36], "Zr82": [5.99, 8.37, 9.26], "Zr83": [1.09, 4.3, 6.12], "Zr84": [8.92, 3.3, 9.26], "Zr85": [1.01, 6.73, 1.73], "Zr86": [5.31, 10.55, 5.5], "Zr87": [2.97, 1.64, 6.38], "Zr88": [1.74, 10.13, 4.79], "Zr89": [10.83, 6.56, 8.28], "Zr90": [9.38, 0.24, 4.6], "Zr91": [4.16, 8.17, 3.35], "Zr92": [8.58, 4.17, 5.24], "Zr93": [4.9, 2.08, 3.3], "Zr94": [6.91, 7.29, 5.61], "Zr95": [7.09, 1.93, 6.89], "Zr96": [8.93, 6.11, 10.81], "Zr97": [6.99, 9.75, 2.47], "Zr98": [0.28, 0.51, 7.99], "Zr99": [10.95, 9.33, 10.79], "Zr100": [10.35, 7.87, 5.25], "Zr101": [8.01, 3.36, 1.32], "Zr102": [3.33, 10.3, 8.94], "Zr103": [2.94, 4.11, 0.49], "Zr104": [3.01, 7.53, 6.56], "Zr105": [3.26, 4.99, 3.58], "Zr106": [5.44, 4.09, 9.67], "Zr107": [3.37, 6.56, 9.74], "Zr108": [5.81, 6.78, 0.9], "Mg109": [6.77, 5.16, 7.81]}}, "gap_in_hse06_ev": 5.24, "gap_in_r2scan_ev": 4.07, "levels": [{"charges": "+2/+1", "above_valence_edge_in_hse06_ev": 4.26, "below_conduction_edge_in_hse06_ev": 0.98, "above_valence_edge_in_r2scan_ev": 3.42, "notes_on_hse06": ["Here a carrier lies mainly on the film's atoms beyond the defect's first neighbours at charge +1, in a trap that the film has anyway or that the defect made."]}, {"charges": "+1/0", "above_valence_edge_in_hse06_ev": 4.39, "below_conduction_edge_in_hse06_ev": 0.85, "above_valence_edge_in_r2scan_ev": 3.61, "notes_on_hse06": ["Here a carrier lies mainly on the film's atoms beyond the defect's first neighbours at charge +1 and 0, in a trap that the film has anyway or that the defect made."]}], "states_in_hse06": [{"charge": "+2", "unpaired_electrons": 0, "lowest_of_the_charges_tried_at_fermi_levels": "below 4.26 eV", "formation_energy_in_r2scan_ev": -6.97, "correction_included_in_hse06_ev": 0.58, "bonds_of_the_added_Mg": "O at 2.00, O at 2.06, O at 2.11, O at 2.13, O at 2.18 Å", "unpaired_electrons_tried_in_either_method": [0], "starts": {"HSE06": 1, "r²SCAN": 8}, "largest_force_ev_per_angstrom": 0.044, "relaxed_positions_of_atoms_that_moved_over_0.15_angstrom": {"O4": [8.5, 8.83, 5.59], "O16": [6.93, 5.27, 6.25], "O18": [5.09, 5.78, 8.54], "O25": [8.52, 10.7, 3.21], "O30": [7.25, 4.36, 9.84], "O54": [9.17, 5.66, 8.81], "O60": [10.13, 8.27, 7.44], "O63": [4.72, 2.39, 10.74], "O64": [10.79, 9.69, 4.53], "O72": [7.06, 7.77, 7.6], "Zr90": [9.48, 0.44, 4.6], "Zr106": [5.34, 3.9, 9.63], "Mg109": [7.25, 5.77, 8.23]}}, {"charge": "+1", "unpaired_electrons": 1, "carriers": "some trapped elsewhere in the film", "lowest_of_the_charges_tried_at_fermi_levels": "above 4.26 eV and below 4.39 eV", "formation_energy_in_r2scan_ev": -3.55, "correction_included_in_hse06_ev": 0.24, "bonds_of_the_added_Mg": "O at 1.99, O at 2.03, O at 2.07, O at 2.14, O at 2.21 Å", "atoms_with_most_spin": [{"atom": "Zr74", "spin": 0.34, "from_the_added_atom_angstrom": 3.2, "bonds": "O at 2.07, O at 2.14, O at 2.18, O at 2.21, O at 2.26, O at 2.38, O at 2.41 Å"}, {"atom": "Zr104", "spin": 0.24, "from_the_added_atom_angstrom": 4.8, "bonds": "O at 2.03, O at 2.12, O at 2.13, O at 2.15, O at 2.18, O at 2.18 Å"}], "unpaired_electrons_tried_in_either_method": [1], "starts": {"HSE06": 2, "r²SCAN": 13}, "largest_force_ev_per_angstrom": 0.015, "relaxed_positions_of_atoms_that_moved_over_0.15_angstrom": {"O4": [8.5, 8.85, 5.58], "O16": [6.94, 5.3, 6.25], "O18": [5.25, 5.8, 8.63], "O25": [8.53, 10.71, 3.19], "O30": [7.31, 4.33, 9.92], "O54": [9.17, 5.63, 8.81], "O60": [10.12, 8.27, 7.43], "O63": [4.75, 2.36, 10.74], "O64": [10.78, 9.68, 4.51], "O72": [7.06, 7.77, 7.58], "Zr81": [4.85, 0.54, 11.46], "Zr90": [9.47, 0.43, 4.6], "Zr106": [5.39, 3.9, 9.68], "Mg109": [7.28, 5.74, 8.21]}}, {"charge": "0", "unpaired_electrons": 0, "carriers": "some trapped elsewhere in the film", "lowest_of_the_charges_tried_at_fermi_levels": "above 4.39 eV", "formation_energy_in_r2scan_ev": 0.05, "bonds_of_the_added_Mg": "O at 1.97, O at 2.01, O at 2.02, O at 2.18, O at 2.27 Å", "trapped_pairs": [{"what": "a pair of electrons", "mainly_on": [{"atom": "Zr74", "share": 0.25, "from_the_added_atom_angstrom": 3.2, "bonds": "O at 2.13, O at 2.16, O at 2.18, O at 2.25, O at 2.32, O at 2.32, O at 2.40 Å"}, {"atom": "Zr104", "share": 0.21, "from_the_added_atom_angstrom": 4.9, "bonds": "O at 2.07, O at 2.13, O at 2.14, O at 2.17, O at 2.18, O at 2.19 Å"}, {"atom": "Zr107", "share": 0.17, "from_the_added_atom_angstrom": 4.1, "bonds": "O at 2.06, O at 2.08, O at 2.10, O at 2.16, O at 2.31, O at 2.32, O at 2.82 Å"}]}], "other_minima": [{"uncorrected_energy_over_this_in_hse06_ev": 0.15, "unpaired_electrons": 2}], "unpaired_electrons_tried_in_either_method": [0, 2], "starts": {"HSE06": 3, "r²SCAN": 21}, "largest_force_ev_per_angstrom": 0.021, "relaxed_positions_of_atoms_that_moved_over_0.15_angstrom": {"O4": [8.48, 8.86, 5.56], "O10": [1.89, 7.06, 8.37], "O16": [6.95, 5.3, 6.23], "O18": [5.37, 5.77, 8.64], "O20": [2.64, 5.62, 5.61], "O25": [8.51, 10.74, 3.19], "O30": [7.36, 4.3, 9.98], "O43": [4.7, 7.61, 10.75], "O55": [4.95, 5.08, 11.49], "O58": [3.34, 4.37, 9.68], "O63": [4.9, 2.23, 10.68], "O64": [10.76, 9.7, 4.49], "O72": [7.08, 7.76, 7.57], "Zr74": [4.7, 4.89, 6.6], "Zr81": [4.87, 0.46, 11.49], "Zr90": [9.47, 0.45, 4.6], "Zr106": [5.44, 3.86, 9.73], "Zr107": [3.51, 6.46, 9.5], "Mg109": [7.33, 5.68, 8.17]}}]}